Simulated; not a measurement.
{"formula": "HgSn2As2", "space_group": "R-3m", "property": "Mössbauer parameters", "of": {"nucleus": "119Sn"}, "method": {"name": "r²SCAN+rVV10", "program": "dft", "known_error": "In our tests its isomer shifts missed 27 measured ones by 0.12 mm/s on average, and its splittings were typically a quarter off, and too large for tin(II)."}, "notes": ["The parameters are for atoms at rest. Velocities are for the γ ray of 23.87 keV. The splitting has the sign of eQVzz, for the excited level's tabulated quadrupole moment Q of −132 mb (Stone, IAEA, INDC(NDS)-0833, 2021).", "The isomer shift is against CaSnO₃ or SnO₂, from the density at the nucleus by a straight line that is fitted to the measured shifts of 27 sites. How well it ranks similar crystals hasn't been tested.", "Spin–orbit coupling is left out, which can move the gradients at and beside Hg and Sn. In our tests it moved some heavy elements' by next to nothing, and Bi's in Bi₂Se₃ by over half."], "values": {"sites": {"Sn": {"isomer_shift_mm_per_s": 2.19, "quadrupole_splitting_mm_per_s": -0.15, "Vzz_1e21_V_per_m2": 1.8, "asymmetry": 0, "Vzz_axis": "along c"}}}, "structure": {"cell": {"a": 4.022, "c": 27.169}, "sites": [["Hg", "3a", 0, 0, 0], ["Sn", "6c", 0, 0, 0.4102], ["As", "6c", 0, 0, 0.2079]], "relaxed_in": "r²SCAN+rVV10", "starting_structure": "a calculated one from the Alexandria database"}, "ground_state": {"method": "r²SCAN+rVV10", "program": "dft", "energy_above_hull_meV_per_atom": 93, "magnetic_order": "none"}, "notes_on_the_results": {"notes": ["By Löwdin's projections, Sn's valence shell holds 1.55 s and 2.56 p electrons, of which the p orbital along the axis of Vzz holds 0.94 electrons, and the two across it 0.81 each on average. These counts move charge from anions to cations, so they compare only between sites with like neighbours, and to about 0.03 electron. In our tests an imbalance of under 0.2 electron followed the gradient poorly. In a few test crystals an s electron was worth about +3.6 mm/s of shift, and a p electron −0.4."]}, "run_times": {"this_property": ["r²SCAN+rVV10 single point with electric field gradients, 2 runs (5 atoms): 9 s (3,267 k-points) and 15 s (2,000 k-points) on 16 vCPUs.", "r²SCAN+rVV10 single point (5 atoms, 784 k-points): 18 s on 4 vCPUs (AMD EPYC).", "Together these used 7.6 vCPU-minutes."]}}